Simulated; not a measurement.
{"formula": "RhInGa2", "space_group": "Cmcm", "property": "Bader charges", "method": {"name": "r²SCAN, with Bader's analysis of the density", "program": "our DFT code", "known_error": "In our tests on over 100 crystals, our DFT code's and VASP's mean charges of an element differed by 0.01 e in the median, and by about 0.3 e at most, in perchlorates, where our DFT code's match a calculation with all the electrons."}, "notes": ["A Bader charge is not an oxidation state: in a salt it's usually smaller, and in an alloy it also counts how the atoms share the space.", "Our own script averages the atoms' charges, and gives any maximum of the density on a bond between two like atoms of a non-metal or metalloid to those atoms.", "Electrons between the atoms, as in an electride, count as an atom's unless the density has a maximum there."], "values": {"mean_charges_e": {"Rh": -0.98, "In": 0.56, "Ga": 0.21}, "mean_basin_volumes_Å3": {"Rh": 19.0, "In": 18.4, "Ga": 15.9}}, "structure": {"cell": {"a": 3.619, "b": 9.379, "c": 8.148}, "sites": [["Rh", "4c", 0, 0.227, 0.25], ["In", "4c", 0, 0.9452, 0.25], ["Ga", "8f", 0, 0.3544, 0.5422]], "relaxed_in": "r²SCAN", "starting_structure": "a calculated one from the Alexandria database"}, "ground_state": {"method": "r²SCAN", "program": "our DFT code", "energy_above_hull_meV_per_atom": 11, "magnetic_order": "none"}, "run_times": {"this_property": ["Our DFT code, r²SCAN single point with Bader charges (8 atoms, 640 k-points): 31 s on 4 vCPUs (AMD EPYC)."]}}